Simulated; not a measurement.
{"formula": "Pu6VO12", "space_group": "P-1", "property": "Bader charges", "method": {"name": "r²SCAN+U (U = 1 eV on Pu and 1 eV on V), with Bader's analysis of the density", "program": "our DFT code", "known_error": "In our tests on over 100 crystals, our DFT code's and VASP's mean charges of an element differed by 0.01 e in the median, and by about 0.3 e at most, in perchlorates, where our DFT code's match a calculation with all the electrons."}, "notes": ["Sites are numbered by element in the order of the structure's list, and are given only where an element's atoms differ by 0.05 e or more.", "A Bader charge is not an oxidation state: in a salt it's usually smaller, and in an alloy it also counts how the atoms share the space.", "Our own script averages the atoms' charges, and gives any maximum of the density on a bond between two like atoms of a non-metal or metalloid to those atoms.", "Electrons between the atoms, as in an electride, count as an atom's unless the density has a maximum there.", "The values leave out spin–orbit coupling.", "The remaining notes are on the crystal's structure and ground state.", "An order of f orbitals can distort a crystal far more here than it really does.", "r²SCAN+U can choose the wrong magnetic order, or give one to a crystal that really has none."], "caution": "The crystal's structure or ground state is in some doubt; see the notes after the results.", "values": {"mean_charges_e": {"Pu": 2.29, "V": 1.96, "O": -1.31}, "charges_of_unlike_sites_e": {"Pu1": 2.28, "Pu2": 2.4, "Pu3": 2.2}, "mean_basin_volumes_Å3": {"Pu": 17.1, "V": 8.9, "O": 13.3}}, "structure": {"cell": {"a": 6.523, "b": 6.565, "c": 6.604, "alpha": 99.37, "beta": 98.62, "gamma": 98.51}, "sites": [["Pu", "2i", 0.1374, 0.5984, 0.2892], ["Pu", "2i", 0.2876, 0.1344, 0.6], ["Pu", "2i", 0.3989, 0.7125, 0.8659], ["V", "1a", 0, 0, 0], ["O", "2i", 0.0491, 0.6969, 0.9407], ["O", "2i", 0.063, 0.942, 0.3146], ["O", "2i", 0.1763, 0.4372, 0.5876], ["O", "2i", 0.2989, 0.0625, 0.9409], ["O", "2i", 0.4109, 0.8264, 0.5575], ["O", "2i", 0.4489, 0.601, 0.1808]], "relaxed_in": "r²SCAN+U (U = 1 eV on Pu and 1 eV on V)", "starting_structure": "a calculated one from the Alexandria database"}, "ground_state": {"method": "r²SCAN+U", "program": "our DFT code", "energy_above_hull_meV_per_atom": 47, "magnetic_order": "ferromagnetic", "kind_of_order_is_decided_in_this_method": false}, "notes_on_the_results": {"notes": ["The remaining notes are on the crystal's structure and ground state.", "The crystal's relaxation began in space group R-3 with 19 atoms in the primitive cell, and didn't keep that symmetry.", "The ground state's moments on plutonium are the spins alone, without the orbital moments that spin–orbit coupling brings. The real moments on plutonium, and their order, may be quite different, or they may vanish.", "The magnetic order is undecided, since the lowest states are too close to rank with confidence.", "The crystal comes out as a metal with its U, which suits insulators: a U favours moments, and an order of charges or orbitals that would open a gap can be missed."]}, "run_times": {"this_property": ["Our DFT code, r²SCAN+U single point with Bader charges (19 atoms, 384 k-points, spin-polarised): 3.8 min on 16 vCPUs (AMD EPYC)."]}}